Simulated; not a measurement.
{"formula": "La4ZnSn3", "space_group": "Pmm2", "property": "relaxed structure and formation energy", "method": {"name": "r²SCAN", "program": "dft", "known_error": "On alloys and other crystals with few anions or none in our tests, it missed measured formation enthalpies by 0.05 eV per atom and volumes by 1.5% on average. Its competing phases and elements may have used any of our builds. Put on one zero, their energies agreed within 0.13 meV per atom in nine of ten, but about one magnetic run in fifty ended in another state."}, "notes": ["A learned potential took the relaxation's first steps, and DFT finished it. No distortion of lower symmetry was looked for, except any that an order of spins or orbitals brings, so the crystal may be unstable against one.", "The values with spin–orbit coupling rest on a further run, with no atom moved and the spins started along c. All the others leave it out.", "The hull is built from a list of measured and predicted phases of these elements, in the same method. Most of those were relaxed by a learned potential and then loosely by DFT, which in a few left the potential's cell as it was.", "The states at the Fermi level are averaged over about 0.1 eV.", "A label such as La1 counts that element's sites, in the structure's order.", "The formation energy is relative to double hcp La, hcp Zn and grey Sn.", "Our list of phases has no other structure of this formula, so none was compared.", "r²SCAN puts grey tin, the reference for Sn, about 0.1 eV per atom too far below white tin, the metal (against the real difference in Mehl et al., arXiv:2010.07168). So a metal's formation energy can be about 0.1 eV too high for each Sn atom, as our fit to measured intermetallics also finds, with a wide scatter. That changes its energy above the hull only where elemental Sn is a competing phase.", "r²SCAN can give a metal moments that are too large, or that the real one lacks, and can choose the wrong order."], "values": {"formation_energy_eV_per_atom": -0.778, "energy_above_hull_meV_per_atom": 77, "cohesive_energy_eV_per_atom": 4.15, "band_gap_eV": 0.0, "states_at_fermi_level_per_eV_per_atom": 0.54, "unenhanced_sommerfeld_coefficient_mJ_per_K2_per_mol_of_atoms": 1.28, "density_g_per_cm3": 6.45, "volume_Å3_per_atom": 31.44, "magnetic_order": "antiferromagnetic", "kind_of_order_is_decided_in_this_method": true, "net_moment_μB_per_formula_unit": 0.0, "formation_energy_with_spin_orbit_eV_per_atom": -0.781, "band_gap_with_spin_orbit_eV": 0.0, "states_at_fermi_level_with_spin_orbit_per_eV_per_atom": 0.54, "dimensions_of_bonding": 3, "is_polar": true, "nearest_neighbours_Å": {"Zn–Sn": 2.85, "Sn–Sn": 3.0, "La–Sn": 3.32, "La–Zn": 3.32}, "neighbours": {"La1": "6 Sn (4 at 3.32 and 2 at 3.61 Å), 1 Zn at 3.35 Å and 6 La (2 at 4.12 and 4 at 4.16 Å)", "La2": "5 Sn (4 at 3.33 and 1 at 3.36 Å), 2 Zn at 3.46 Å and 6 La (2 at 3.98 and 4 at 4.18 Å)", "La3": "7 Sn (4 at 3.32, 1 at 3.43 and 2 at 3.59 Å) and 6 La (2 at 4.12 and 4 at 4.18 Å)", "La4": "4 Zn at 3.32 Å, 3 Sn (1 at 3.36 and 2 at 3.43 Å) and 6 La (2 at 3.98 and 4 at 4.16 Å)", "Zn": "2 Sn at 2.85 Å (103° apart) and 7 La (4 at 3.32, 1 at 3.35 and 2 at 3.46 Å)", "Sn1 and Sn3": "2 Sn at 3.00 Å (96° apart) and 7 La at 3.32 to 3.61 Å", "Sn2": "2 Zn at 2.85 Å (103° apart) and 7 La (4 at 3.33 and 3 at 3.43 Å)"}, "lowest_mixture_of_other_formulas": [{"formula": "La4Sn3", "space_group": "I-43d", "share_of_atoms": 0.75, "formation_energy_eV_per_atom": -0.931, "structure_is_by_analogy": true}, {"formula": "LaZnSn", "space_group": "P6_3/mmc", "share_of_atoms": 0.161, "formation_energy_eV_per_atom": -0.77, "structure_is_from": "the Materials Project"}, {"formula": "LaZn4", "space_group": "Cmcm", "share_of_atoms": 0.089, "formation_energy_eV_per_atom": -0.372, "structure_is_from": "the Materials Project"}], "energy_above_that_mixture_meV_per_atom": 77}, "structure": {"cell": {"a": 4.469, "b": 4.687, "c": 12.009}, "sites": [["La", "1a", 0, 0, 0], ["La", "1b", 0, 0.5, 0.4916], ["La", "1c", 0.5, 0, 0.7118], ["La", "1d", 0.5, 0.5, 0.2174], ["Zn", "1a", 0, 0, 0.2791], ["Sn", "1b", 0, 0.5, 0.7712], ["Sn", "1c", 0.5, 0, 0.4263], ["Sn", "1d", 0.5, 0.5, 0.938]], "relaxed_in": "r²SCAN", "before_relaxation": {"source": "a calculated one from the Alexandria database", "space_group": "Pmm2", "cell": {"a": 4.472, "b": 4.718, "c": 11.914}, "sites": [["La", "1a", 0, 0, 0], ["La", "1b", 0, 0.5, 0.4882], ["La", "1c", 0.5, 0, 0.7164], ["La", "1d", 0.5, 0.5, 0.2192], ["Zn", "1a", 0, 0, 0.2803], ["Sn", "1b", 0, 0.5, 0.7678], ["Sn", "1c", 0.5, 0, 0.4304], ["Sn", "1d", 0.5, 0.5, 0.9407]]}}, "run_times": {"relaxation_and_ground_state": ["The learned potential PET-MAD, first guess at the structure, which DFT may not use (8 atoms): 14 s on 4 vCPUs (AMD EPYC).", "r²SCAN single point, 6 runs (8 atoms): from 21 s (40 k-points, spin-polarised) to 89 s (196 k-points, spin-polarised, light settings) on 4 vCPUs, summing to 5.4 min.", "r²SCAN single point, 11 runs (spin-polarised): from 26 s (16 atoms, 98 k-points, light settings) to 93 s (16 atoms, 108 k-points, light settings) on 16 vCPUs (AMD EPYC), summing to 9.0 min.", "r²SCAN relaxation (8 atoms, 168 k-points, spin-polarised, 6 steps): 39 s on 16 vCPUs (AMD EPYC).", "r²SCAN single point with band energies (16 atoms, 168 k-points, bands at 97 k-points, spin-polarised): 2.6 min on 16 vCPUs (AMD EPYC).", "r²SCAN single point with density of states (16 atoms, 50 k-points, 400-point k-mesh for the density of states, spin-polarised): 72 s on 16 vCPUs (AMD EPYC).", "r²SCAN+SOC single point with density of states (16 atoms, 50 k-points, 400-point k-mesh for the density of states): 3.5 min on 16 vCPUs (AMD EPYC).", "Together these used 4.9 vCPU-hours."]}}